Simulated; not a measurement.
{"formula": "LaSc2Ga3", "space_group": "P4/mmm", "property": "Bader charges", "method": {"name": "r²SCAN, with Bader's analysis of the density", "program": "our DFT code", "known_error": "In our tests on over 100 crystals, our DFT code's and VASP's mean charges of an element differed by 0.01 e in the median, and by about 0.3 e at most, in perchlorates, where our DFT code's match a calculation with all the electrons."}, "notes": ["A Bader charge is not an oxidation state: in a salt it's usually smaller, and in an alloy it also counts how the atoms share the space.", "Our own script averages the atoms' charges, and gives any maximum of the density on a bond between two like atoms of a non-metal or metalloid to those atoms.", "Electrons between the atoms, as in an electride, count as an atom's unless the density has a maximum there."], "values": {"mean_charges_e": {"La": 1.11, "Sc": 1.4, "Ga": -1.3}, "mean_basin_volumes_Å3": {"La": 23.7, "Sc": 12.4, "Ga": 26.0}}, "structure": {"cell": {"a": 3.473, "c": 10.503}, "sites": [["La", "1a", 0, 0, 0], ["Sc", "2g", 0, 0, 0.3481], ["Ga", "1d", 0.5, 0.5, 0.5], ["Ga", "2h", 0.5, 0.5, 0.2024]], "relaxed_in": "r²SCAN", "starting_structure": "a calculated one from the Alexandria database"}, "ground_state": {"method": "r²SCAN", "program": "our DFT code", "energy_above_hull_meV_per_atom": 80, "magnetic_order": "none"}, "run_times": {"this_property": ["Our DFT code, r²SCAN single point with Bader charges (6 atoms, 726 k-points): 14 s on 4 vCPUs (AMD EPYC)."]}}